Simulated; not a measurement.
{"formula": "Pt4SeS3", "space_group": "P-4m2", "property": "band gap under pressure", "method": {"name": "r²SCAN, from cells of slightly less and more volume with the shape and atoms relaxed, at 0 K", "program": "dft", "known_error": "In our tests of r²SCAN on nine mostly stiff crystals without moments, the gap's dE/d ln V was on average 1.0 eV from the measured one and its dE/dP 7 meV per GPa, though a soft crystal's error per GPa can be many times that."}, "notes": ["The slopes leave out spin–orbit coupling, which can change them."], "values": {"gap_slope_with_pressure_meV_per_GPa": 18.8, "gap_slope_with_log_volume_eV": -2.42, "least_direct_gap_slope_with_log_volume_eV": -2.42, "hydrostatic_bulk_modulus_GPa": 128}, "structure": {"cell": {"a": 3.536, "c": 12.395}, "sites": [["Pt", "2g", 0, 0.5, 0.1331], ["Pt", "2g", 0, 0.5, 0.6221], ["Se", "1a", 0, 0, 0], ["S", "1d", 0, 0, 0.5], ["S", "2e", 0, 0, 0.2556]], "relaxed_in": "r²SCAN", "starting_structure": "a calculated one from the Materials Project"}, "ground_state": {"method": "r²SCAN", "program": "dft", "energy_above_hull_meV_per_atom": 14, "band_gap_eV": 0.62, "band_gap_with_spin_orbit_eV": 0.53, "magnetic_order": "none"}, "notes_on_the_results": {"notes": ["With 2% less and more volume (steps of 0.02 in ln V), and the shape and atoms relaxed, the pressure changes by +2.68 and −2.46 GPa, which is a bulk modulus of 128 GPa. Each 1% of volume changes a by 0.48% and c by 0.04%.", "The r²SCAN gap changes by +48 meV when squeezed and by −49 meV when stretched, so dE/d ln V is −2.42 eV and dE/dP is 18.8 meV per GPa.", "The gap stays direct, so the least direct gap has nearly the same slope.", "The remaining notes are on the crystal's structure and ground state.", "At its size, the gap in r²SCAN is typically 20 to 40% too narrow, by our tests, and can be under half the real one."]}, "run_times": {"this_property": ["r²SCAN relaxation in a fixed cell, 5 runs (8 atoms, 256 k-points): from 20 s (1 step) to 35 s (3 steps) on 4 vCPUs (AMD EPYC), summing to 2.2 min.", "r²SCAN single point with band energies, 3 runs (8 atoms, bands at 24 k-points): from 15 s (243 k-points) to 16 s (144 k-points) on 4 vCPUs (AMD EPYC), summing to 47 s.", "Together these used 12 vCPU-minutes."]}}